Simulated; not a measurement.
{"property": "capture of carriers at a defect's level", "host": "α-quartz SiO₂", "formula": "SiO2", "space_group": "P3_221", "defect": "P on a site of Si next to an interstitial F", "symbol": "P_Si–F_i", "level": "(+1/0)", "method": "Every value is calculated by DFT, and not measured, in our plane-wave PAW DFT code. Each is under its method's name: the screened hybrid HSE06; DD-r²SCAN, which is r²SCAN with a share of 1/ε∞ = 0.417 of unscreened exact exchange; the middle-range hybrid HISS; or plain r²SCAN, whose gap is too narrow. The cell has 144 sites, on r²SCAN's lattice, with one mean-value k-point and smooth cutoffs centred on 510 eV (HSE06 and HISS) and 570 eV (DD-r²SCAN and r²SCAN). Each charge's start came from a search of many sites, shapes and spins in r²SCAN and HSE06, on an earlier build. HSE06 relaxed those starts. To find two states that a downhill path joins, one charge's structure is then given the other charge and relaxed. Each method relaxed both states at those spins, and followed each along the line through the minima, with closed shells kept unpolarised. Lower electronic states were searched for at both minima's structures, and not at the other points. The points take a looser SCF tolerance than the default, which moved a test's energy by under 0.2 meV. Where the carrier leaves its orbital on the defect, the difference of the two curves is extended as a straight line. Levels have Kumagai and Oba's correction (Phys. Rev. B 89, 195205), and count from that method's own band edges. The ions beyond the cell are added, as a second vibration that a point charge displaces, to the relaxation energies, Huang–Rhys factors, light, barriers and cross-sections. Cross-sections follow Alkauskas, Yan and Van de Walle (Phys. Rev. B 90, 075202), on each method's anharmonic curves. All take HSE06's electron–phonon coupling with the bands within 26 meV of the edge, uncorrected for the cell's charge, and a point charge's Sommerfeld factor at HSE06's harmonic mean mass. That analysis is by our own code. There is no spin–orbit coupling, dispersion term, vibrational entropy or narrowing of the gap by vibrations.", "lab_check": {"result": "This kind missed most of the marks that were set before it was compared with measurements. Only its levels passed. The figures are HSE06's, mostly for Si, Ge and GaN, and no gate oxide or silicon nitride was checked.", "levels": "Passed in HSE06 and DD-r²SCAN, and missed in the other two. 55 of 57 were found, and missed by 0.13 eV on average (10% of the gap), and by up to 0.67. DD-r²SCAN's missed by 0.13, HISS's by 0.18 and r²SCAN's by 0.28. Differences within a host missed by 0.14 eV, which is 90% of their mean size, though those over 0.2 eV had the right sign in 93% of pairs. The only three in oxides (Ga₂O₃ and ZnO) were all about 0.4 eV too shallow (34 to 71% of their depth). HSE06's gaps of GaN and AlN are 8% too narrow, and the other hybrids' 5 to 16% too wide. Oxides' gaps may be further off.", "relaxation_energies": "Missed. 20 were too large by 0.17 eV on average (53% of the measured mean), as an offset and not a factor, and the other hybrids' were larger still. In GaN about 0.07 eV of that comes from how the measured ones are defined. Changes within a host were good to 28%, and those over 0.1 eV had the right sign in 96% of pairs. Ten phonon energies were 37% too low, largely as they leave out the ions beyond the cell.", "light": "Missed. All 16 energies were too low, by 0.45 eV on average (17%; DD-r²SCAN's missed by 12% and HISS's by 11%) and by up to 1.3 in ZnO, though changes over 0.2 eV within a host all had the right sign. Ten widths in GaN were within 11% on average, but their order was unreliable.", "cross_sections": "Missed badly. 30 of 44 got a value. The 16 that release under three times their relaxation energy were off by a median factor of 10, and by up to 10⁵. The other 14 were off by a median factor of about 6,000, and by up to 10¹⁰ or more, nearly all too low, as were all 7 at attractive centres.", "barriers": "Missed. The cross-sections' own had a value for only 11, which missed by 0.02 eV on average, or as much as their size. Of the 16 classical barriers on the curves, 8 were under 0.1 eV, and the rest were 0.12 to 2.3 eV. So a high barrier or a small cross-section here doesn't show that the real capture is slow."}, "known_error": "A random sample, of 69 levels of 25 defects, was repeated in HSE06 in a cell about twice as large, at one k-point. In gaps over 2 eV the levels moved by 0.3% of the gap on average, the relaxation energies by 1.5% of their mean and the barriers by 5% of theirs. In narrower gaps those were 1.3%, 7% and 27%, the last mostly in a few cases. Cross-sections typically moved under twofold, but at worst by over 10⁵ (in Ge). By the later, fuller set of those repeats, about one in nine distances between the minima, and one in seven Huang–Rhys factors, moved by 10% or more. Searching 26 crossings in all coordinates changed their barriers by about 20% of their mean, and lowered 5 by over 0.1 eV. In a small cell, VASP's HSE06 repeated 172 sums of the two relaxation energies to 0.3% of their mean in the wider gaps, and to 0.5% in the narrower. In one more it ended in another electronic state, and was 55% higher. A barrier that rests on an extended curve is rough. Searching 61 defects again, with three times the random moves, found a lower state at 7 of their 183 stable charges (4%).", "definitions": "Q is the mass-weighted distance along the straight line from the higher charge's minimum (x = 0) to the lower's (x = 1). A charge's relaxation energy is its energy at the other's structure above its own minimum. Its phonon energy is from the cell's curvature along Q about that minimum, and its Huang–Rhys factor counts the phonons in its relaxation. A barrier on the curves is the least classical energy at which the two states meet, with the carrier at its band's edge. Tunnelling or a crossing off the line can make a real activation energy far lower, and a repulsive centre's field adds to it. Marcus's is (released − λ)²/4λ, for the mean relaxation energy λ, where the two are within twofold. A capture is inverted if it releases more than the final charge's relaxation energy. Light's energies are vertical ones, between the level and that band's edge. They're given where they lie in the gap and both charges keep the carrier on the defect, and don't show that it glows. A width is at half height, for a Gaussian. It takes one vibration along the line for all those in the cell, and so is narrower than they would give wherever soft and stiff ones both take part. A cross-section is for direct capture by many phonons alone, into one final structure, and is the coefficient over √(3kT/m), with the density-of-states mass. It leaves out capture through excited or hydrogen-like states, other vibrations, Auger capture and light, so a real one can be far larger. The carrier is taken to be in its band, though many oxides trap holes by themselves. A host's atom between the sites, with an empty site beside it, has sometimes just swung aside by about 1 Å, with its bonds whole. A small v is a vacancy.", "notes_with_values_in_HSE06_unless_they_name_another_method": ["Some of these results are doubtful; see the notes after them."], "band_gap_eV": {"HSE06": 7.82, "DD-r²SCAN": 10.58, "HISS": 8.97, "r²SCAN": 6.61}, "level_above_valence_band_eV": {"HSE06": 0.41, "DD-r²SCAN": 2.14, "HISS": 0.97, "r²SCAN": -0.14}, "distance_between_the_minima_u½Å": {"HSE06": 3.86, "DD-r²SCAN": 4.32, "HISS": 3.62, "r²SCAN": 2.99}, "longest_move_of_an_atom_Å": {"HSE06": 0.45, "DD-r²SCAN": 0.38, "HISS": 0.36, "r²SCAN": 0.4}, "part_of_each_relaxation_energy_from_ions_beyond_the_cell_eV": 0.33, "states": [{"charge": 1, "net_spin_μB": 1, "structure_in_HSE06": "One P lies on a 4-fold site of Si, with 4 O at 1.54 to 1.83 Å and 1 F at 1.57 Å. One F lies between the sites, with 1 P at 1.57 Å, 5 O at 2.25 to 2.89 Å and 1 Si at 2.80 Å. Those two atoms are 1.57 Å apart.", "relaxation_is_a_rough_one_from_an_extended_curve_in": "HSE06, HISS and r²SCAN", "relaxation_energy_eV": {"HSE06": 1.38, "DD-r²SCAN": 1.87, "HISS": 1.73, "r²SCAN": 0.59}, "phonon_energy_meV": {"HSE06": 27, "DD-r²SCAN": 24, "HISS": 30, "r²SCAN": 16}, "Huang_Rhys_factor": {"HSE06": 41.0, "DD-r²SCAN": 66.0, "HISS": 50.0, "r²SCAN": 19.0}}, {"charge": 0, "net_spin_μB": 0, "structure_in_HSE06": "One P lies on a 4-fold site of Si, with 4 O at 1.57 to 1.63 Å and 1 F at 1.64 Å. One F lies between the sites, with 1 P at 1.64 Å and 5 O at 2.21 to 2.81 Å. Those two atoms are 1.64 Å apart.", "relaxation_energy_eV": {"HSE06": 1.85, "DD-r²SCAN": 2.95, "HISS": 2.45, "r²SCAN": 0.65}, "phonon_energy_meV": {"HSE06": 32, "DD-r²SCAN": 51, "HISS": 45, "r²SCAN": 19}, "Huang_Rhys_factor": {"HSE06": 50.0, "DD-r²SCAN": 54.0, "HISS": 49.0, "r²SCAN": 20.0}}], "electron_capture": {"reaction": "P_Si–F_i(+1) + e⁻ → P_Si–F_i(0)", "centre": "attractive", "energy_released_eV": {"HSE06": 7.41, "DD-r²SCAN": 8.44, "HISS": 8.0, "r²SCAN": 6.74}, "barrier_rests_on_an_extended_curve_in": "r²SCAN", "barrier_on_the_curves_eV": {"HSE06": "over 2.5", "DD-r²SCAN": "over 2.5", "HISS": "over 2.5", "r²SCAN": "over 2.5"}, "Marcus's_barrier_eV": {"HSE06": "over 2.5", "DD-r²SCAN": "over 2.5", "HISS": "over 2.5", "r²SCAN": "over 2.5"}, "emitted_light_eV": {"HSE06": 5.56, "DD-r²SCAN": 5.49, "HISS": 5.55, "r²SCAN": 6.09}, "its_width_at_0_K_eV": {"HSE06": 0.68, "DD-r²SCAN": 0.76, "HISS": 0.77, "r²SCAN": 0.51}, "absorbed_light_that_frees_the_carrier_eV": {"DD-r²SCAN": 10.31}, "doubts_on_the_cross_section": "In HSE06 the capture releases over three times its relaxation energy, where one vibration gives far too little, and other routes usually take over. An attractive centre often captures much faster through its hydrogen-like states.", "direct_multiphonon_cross_section_at_300_K_cm²": {"HSE06": "under 1e-24", "DD-r²SCAN": "under 1e-24", "HISS": "under 1e-24", "r²SCAN": "under 1e-24"}, "in_HSE06": {"coupling_eV_per_u½Å": 0.016, "coupling_taken_at": "P_Si–F_i(+1)", "Sommerfeld_factor_at_300_K": 25.0}}, "hole_capture": {"reaction": "P_Si–F_i(0) + h⁺ → P_Si–F_i(+1)", "centre": "neutral", "energy_released_eV": {"HSE06": 0.41, "DD-r²SCAN": 2.14, "HISS": 0.97, "r²SCAN": -0.14}, "barrier_rests_on_an_extended_curve_in": "HSE06, DD-r²SCAN, HISS and r²SCAN", "barrier_on_the_curves_eV": {"DD-r²SCAN": 0.01}, "Marcus's_barrier_eV": {"HSE06": 0.22, "DD-r²SCAN": 0.01, "HISS": 0.15, "r²SCAN": 0.23}, "emitted_light_eV": {"DD-r²SCAN": 0.27}, "absorbed_light_that_frees_the_carrier_eV": {"HSE06": 2.27, "DD-r²SCAN": 5.09, "HISS": 3.42, "r²SCAN": 0.52}, "direct_multiphonon_cross_section_at_300_K_cm²": {"HSE06": 4.9e-18, "DD-r²SCAN": 5.2e-15, "HISS": 1.1e-16, "r²SCAN": 3.6e-19}, "its_range_among_the_hybrids_in_decades": 3.0, "in_HSE06": {"coupling_eV_per_u½Å": 0.0092, "coupling_taken_at": "P_Si–F_i(+1)", "Sommerfeld_factor_at_300_K": 1.0, "coefficient_at_300_K_cm³_per_s": 2.8e-11, "cross_section_cm²": {"150 K": 2.4e-19, "450 K": 2e-17}, "its_activation_energy_near_300_K_eV": 0.1}}, "agreement_between_methods": {"the_level_lies": {"in the gap's lower half": "HSE06, DD-r²SCAN and HISS", "outside the gap": "r²SCAN"}, "the_lower_barrier_on_the_curves_is": {"the hole's": "HSE06, DD-r²SCAN, HISS and r²SCAN"}, "the_electron's_capture_is": {"inverted": "HSE06, DD-r²SCAN, HISS and r²SCAN"}, "the_hole's_capture_is": {"not inverted": "HSE06, HISS and r²SCAN", "inverted": "DD-r²SCAN"}, "range_of_λ_among_the_hybrids_as_percent_of_its_mean": 39}, "atoms_in_HSE06": {"orbital_that_takes_the_carrier": "By Löwdin's projections at x = 0.5 and one k-point, which can make like atoms differ, it has 55% on O4 (mostly p), 16% on O3 (mostly p) and 6% on O7 (mostly p), and 3% on the half of the atoms that is furthest from the defect.", "bonds_and_near_distances_that_change_most_Å_from_+1_to_0": ["O4–P1 1.832 → 1.631", "Si2–O4 1.712 → 1.605", "O3–Si1 1.694 → 1.617", "P1–F1 1.567 → 1.636", "O1–P1 1.540 → 1.586", "P1–O2 1.544 → 1.584"], "columns": "atom | place at x = 0, in Å from the defect's middle | move to x = 1, in Å | moments at x = 0 and 1, in μB | Bader charges likewise", "nearest_atoms": ["P1 | 0.05 -0.70 -0.34 | 0.02 -0.11 -0.07 | 0.01 0.00 | 3.95 3.95", "F1 | -0.05 0.70 0.34 | 0.10 -0.28 0.33 | 0.00 0.00 | -0.84 -0.85", "O1 | 1.53 -0.94 0.00 | 0.07 -0.08 -0.05 | 0.01 0.00 | -1.62 -1.62", "O2 | -0.95 -1.43 0.58 | -0.07 -0.12 -0.11 | 0.01 0.00 | -1.61 -1.62", "O3 | -0.35 -0.14 -1.73 | 0.02 0.36 0.22 | 0.13 0.00 | -1.52 -1.63", "O4 | 0.04 -2.21 -1.38 | 0.04 0.18 -0.11 | 0.72 0.00 | -0.97 -1.62", "O5 | -0.32 2.00 2.38 | -0.08 0.08 0.02 | 0.00 0.00 | -1.67 -1.67", "O6 | -2.12 1.94 -1.40 | -0.16 0.14 -0.12 | 0.01 0.00 | -1.67 -1.68", "Si1 | -1.42 0.97 -2.44 | 0.00 0.06 0.06 | 0.01 0.00 | 3.35 3.35", "Si2 | 1.06 -3.23 -2.29 | -0.05 0.12 0.07 | 0.02 0.00 | 3.34 3.35", "O7 | 2.00 -3.82 -1.15 | 0.02 0.03 -0.01 | 0.04 0.00 | -1.64 -1.68", "O8 | 0.04 4.52 2.46 | 0.03 0.04 -0.10 | 0.00 0.00 | -1.67 -1.67"]}, "curves_in_HSE06": {"columns": "x | Q in u½Å | the cell's energy in eV above its own minimum, of P_Si–F_i(+1) | of P_Si–F_i(0). Brackets mark a point that the curve leaves out, as one charge's electrons are changing their state there or before it, and a dash one that wasn't obtained.", "points": ["-1.15 | -4.44 | 2.622 | 7.187", "-0.88 | -3.39 | 1.424 | 5.346", "-0.61 | -2.35 | 0.629 | 3.855", "-0.35 | -1.36 | 0.194 | 2.719", "0.00 | 0.00 | 0.000 | 1.520", "0.25 | 0.97 | 0.075 | 0.886", "0.50 | 1.93 | 0.258 | 0.414", "0.75 | 2.90 | (0.463) | 0.110", "1.00 | 3.86 | (0.620) | 0.000", "1.29 | 4.97 | (0.836) | 0.164", "1.54 | 5.96 | – | 0.617", "1.80 | 6.96 | – | 1.410", "2.08 | 8.02 | – | 2.602"]}, "host_crystal": {"primitive_cell_Å": ["4.9192 0.0000 0.0000", "-2.4596 4.2602 0.0000", "0.0000 0.0000 5.4160"], "supercell_matrix": [[-2, 1, 0], [-2, -3, 0], [2, 1, 2]], "nearest_image_Å": 13, "means_over_directions_in_r²SCAN": {"optical_permittivity": 2.4, "static_permittivity": 4.5, "mean_longitudinal_optical_phonon_meV": 124}, "masses_of_one_band_and_valley_in_HSE06": {"electron": {"density_of_states": 0.49, "harmonic_mean": 0.49}, "hole": {"density_of_states": 4.2, "harmonic_mean": 3.0}}}, "notes_on_the_results": {"notes_with_values_in_HSE06_unless_they_name_another_method": ["This P_Si–F_i(+1) lies 0.57 eV above the lowest that was found at that charge, and so is metastable. The level between the two charges' lowest states is at 0.62 eV from the valence band's edge.", "This P_Si–F_i(0) lies 0.37 eV above the lowest that was found at that charge, which is no longer the defect as it's named. The level between the two charges' lowest states is at 0.62 eV from the valence band's edge.", "In HSE06 and DD-r²SCAN the carrier changes its orbital on the defect between the minima. The curves keep to one orbital, so barriers beyond that change are less sure.", "In r²SCAN the level lies outside the gap, so one of the two charges would give up its carrier to a band.", "A level that involves a strongly relaxed state can depend on the cell. "]}, "run_times": ["HSE06 relaxation and search for lower electronic states in our DFT code, 4 runs (145 atoms): 20 to 44 s each on one H100.", "HSE06 in our DFT code: both charges' relaxations, the points of both curves, and the searches for lower electronic states (145 atoms): 123 s on one H100.", "HSE06 relaxation of the perfect supercell, and band edges in the primitive cell, in our DFT code (144 atoms): 15 s on one H200.", "HSE06 electron–phonon couplings with the band edges in our DFT code (145 atoms): 111 s on one H100.", "DD-r²SCAN in our DFT code: both charges' relaxations, the points of both curves, and the searches for lower electronic states (145 atoms): 249 s on one H100.", "DD-r²SCAN relaxation of the perfect supercell, and band edges in the primitive cell, in our DFT code (144 atoms): 16 s on one H200.", "HISS in our DFT code: both charges' relaxations, the points of both curves, and the searches for lower electronic states (145 atoms): 209 s on one H100.", "HISS relaxation of the perfect supercell, and band edges in the primitive cell, in our DFT code (144 atoms): 24 s on one H200.", "r²SCAN in our DFT code: both charges' relaxations, the points of both curves, and the searches for lower electronic states (145 atoms): 587 s on 32 vCPUs (Intel Xeon 6975P-C).", "r²SCAN relaxation of the perfect supercell, and band edges in the primitive cell, in our DFT code (144 atoms): 10 s on 32 vCPUs (AMD EPYC)."]}